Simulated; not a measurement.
{"formula": "ZnCm2TiO6", "space_group": "P2_1/c", "property": "relaxed structure and formation energy", "method": {"name": "r²SCAN", "program": "dft", "known_error": "On compounds of Pa to Cm in our tests, with or without rVV10, it missed over 50 measured formation enthalpies by 0.07 to 0.08 eV per atom and 147 volumes by 2.2% on average."}, "notes": ["DFT took every step of the relaxation. No distortion of lower symmetry was looked for, except any that an order of spins or orbitals brings, so the crystal may be unstable against one.", "The values with spin–orbit coupling rest on a further run, with no atom moved and the spins started along c. All the others leave it out. With Pa to Cm we haven't tested the coupling's effect on the formation energy against measurement, and it can differ much between functionals and between programs.", "The hull is built from a list of measured and predicted phases of these elements, in the same method. Most of those were relaxed by a learned potential and then loosely by DFT, which in a few left the potential's cell as it was.", "In our tests the cohesive energies of 22 transition metals missed by 0.4 eV per atom on average, and a compound carries its elements' errors in proportion.", "In our tests the cohesive energies of Th to Cm missed by up to 1 eV per atom.", "The density takes Cm's mass number as 247.", "A label such as O1 counts that element's sites, in the structure's order.", "Our list of phases has no other structure of this formula, so none was compared.", "Nearly all the compounds of Cm from which the hull is built are copies of like elements' compounds, so a missing competing phase is likelier than usual.", "Curium has no stable isotope, so this crystal is radioactive.", "In a wide-gap oxide of Ti, V, Nb, Ta, Mo or W, the gap in r²SCAN is typically 0 to 15% below the measured edge of absorption, by our tests.", "With spin–orbit coupling a gap in r²SCAN is usually too narrow, so it needn't be nearer the real one than the gap without.", "r²SCAN can choose the wrong magnetic order, or give one to a crystal that really has none."], "structure": {"cell": {"a": 5.428, "b": 5.677, "c": 9.451, "beta": 124.75}, "sites": [["Zn", "2a", 0, 0, 0], ["Cm", "4e", 0.2337, 0.0605, 0.749], ["Ti", "2d", 0.5, 0, 0.5], ["O", "4e", 0.1592, 0.1907, 0.4506], ["O", "4e", 0.2571, 0.711, 0.446], ["O", "4e", 0.3574, 0.0316, 0.2579]], "relaxed_in": "r²SCAN", "before_relaxation": {"source": "a guess, made by putting other elements into another crystal's structure, with its cell estimated from like compounds, by learned potentials and a fit to DFT's volumes", "space_group": "P2_1/c", "cell": {"a": 5.397, "b": 5.723, "c": 9.389, "beta": 124.53}, "sites": [["Zn", "2a", 0, 0, 0], ["Cm", "4e", 0.2307, 0.0678, 0.7486], ["Ti", "2d", 0.5, 0, 0.5], ["O", "4e", 0.1495, 0.186, 0.4467], ["O", "4e", 0.2582, 0.7072, 0.4411], ["O", "4e", 0.3665, 0.0388, 0.2571]]}}, "values": {"formation_energy_eV_per_atom": -3.143, "energy_above_hull_meV_per_atom": 7, "cohesive_energy_eV_per_atom": 6.22, "band_gap_eV": 3.1, "gap_is_direct": true, "least_direct_gap_eV": 3.1, "density_g_per_cm3": 9.76, "volume_Å3_per_atom": 11.97, "magnetic_order": "antiferromagnetic", "kind_of_order_is_decided_in_this_method": true, "net_moment_μB_per_formula_unit": 0.0, "formation_energy_with_spin_orbit_eV_per_atom": -3.128, "band_gap_with_spin_orbit_eV": 2.58, "dimensions_of_bonding": 3, "is_polar": false, "nearest_neighbours_Å": {"Ti–O": 1.96, "Zn–O": 2.09, "Cm–O": 2.32}, "neighbours": {"Zn": "6 O (2 at 2.09, 2 at 2.11 and 2 at 2.12 Å) [ZnO₆ octahedron]", "Cm": "8 O at 2.32 to 2.76 Å [1 more O at 3.21 Å]", "Ti": "6 O (4 at 1.96 and 2 at 1.98 Å) [TiO₆ octahedron]", "O1": "1 Ti at 1.96 Å, 1 Zn at 2.12 Å and 3 Cm (1 at 2.36, 1 at 2.58 and 1 at 2.71 Å)", "O2": "1 Ti at 1.98 Å, 1 Zn at 2.11 Å and 3 Cm (1 at 2.36, 1 at 2.57 and 1 at 2.76 Å)", "O3": "1 Ti at 1.96 Å, 1 Zn at 2.09 Å and 2 Cm at 2.32 and 2.40 Å"}, "shortest_distances_of_other_pairs_Å": {"Zn–Cm": 3.16, "Cm–Ti": 3.17, "Cm–Cm": 3.81, "Zn–Ti": 3.88}, "lowest_mixture_of_other_formulas": [{"formula": "Cm2TiO5", "space_group": "Pnma", "share_of_atoms": 0.8, "formation_energy_eV_per_atom": -3.529, "structure_is_by_analogy": true}, {"formula": "ZnO", "space_group": "P6_3mc", "share_of_atoms": 0.2, "formation_energy_eV_per_atom": -1.636, "structure_is_from": "the Materials Project"}], "energy_above_that_mixture_meV_per_atom": 7}, "notes_on_the_results": {"notes": ["Through its 6 O, Zn shares faces with 2 Cm, edges with 4 Cm, and corners with 2 Cm and 6 Ti. Through its 8 O, Cm shares faces with 1 Zn and 1 Ti, edges with 2 Zn, 4 Cm and 2 Ti, and corners with 1 Zn, 6 Cm and 1 Ti. Through its 6 O, Ti shares faces with 2 Cm, edges with 4 Cm, and corners with 6 Zn and 2 Cm.", "The formation energy is relative to hcp Zn, antiferromagnetic distorted double hcp Cm, ω-Ti (lower in r²SCAN than its usual form) and O₂ molecules.", "The relaxed crystal is itself among the listed phases, one built by analogy with a form of Gd₂ZnTiO₆.", "The band gap is direct, at the zone-boundary point k = (0.5, 0, 0). The valence bands are as high at a point near k = (0.08, 0.47, 0.23), to within 0.01 eV. Here k is in the reciprocal axes of the conventional cell."]}, "run_times": {"relaxation_and_ground_state": ["r²SCAN single point, 8 runs (20 atoms, spin-polarised): from 40 s to 80 s (both of those: 24 k-points, light settings) on 4 vCPUs (Intel Xeon), summing to 6.7 min.", "r²SCAN single point, 10 runs (spin-polarised): from 15 s (40 atoms, 18 k-points, light settings) to 65 s (20 atoms, 168 k-points) on 16 vCPUs (Intel Xeon), summing to 4.8 min.", "r²SCAN relaxation (20 atoms, 36 k-points, spin-polarised, 9 steps): 1.9 min on 16 vCPUs (Intel Xeon).", "r²SCAN single point with band energies, 3 runs (20 atoms, 168 k-points, spin-polarised): from 72 s (bands at 17 k-points) to 1.9 min (bands at 100 k-points) on 16 vCPUs (Intel Xeon), summing to 4.5 min.", "r²SCAN single point with band energies (20 atoms, 24 k-points, bands at 13 k-points, spin-polarised): 1.9 min on 4 vCPUs (Intel Xeon).", "r²SCAN+SOC single point with band energies, 2 runs (20 atoms, 24 k-points): 2.7 min (bands at 13 k-points) and 21 min (with a search for the band edges over many further k-points) on 16 vCPUs (Intel Xeon).", "Together these used 10 vCPU-hours."]}}